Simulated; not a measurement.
{"reaction": "B(OtBu)3 + H2O → B(OH)(OtBu)2 + tBuOH", "what": "Exchange of OtBu in tris(tert-butoxy)borane with H2O, in the gas", "ligands": {"OtBu": "tert-butoxo", "OH": "hydroxo"}, "about": "Each species is calculated as one uncharged molecule in vacuum, in its lowest form found, whatever its form in a real solid, liquid or vapour. Molecules are chosen to fill series, and some have never been made.", "series": ["Exchange of OtBu in M(OtBu)3 with H2O, in the gas", "Exchange of X in BX3 with H2O, in the gas", "Exchange of OtBu in B(OtBu)3 with a co-reactant, in the gas"], "method": {"program": "The DFT code, in Gaussian basis sets, with all electrons and scalar relativity (X2C).", "structures": "Shapes, conformers and spins were searched with the learned potential OrbMol-v2. The lowest few of each spin were then relaxed in PBE0-D3(BJ), which also gave the harmonic vibrations. That used x2c-TZVPPall on C and H, and the energies' basis on other atoms.", "energies": "Single points on those structures, each with a search for lower electronic states, in x2c-TZVPPall (quadruple zeta from K on) with added diffuse functions, and with no counterpoise correction. Open shells are unrestricted, and so is a singlet where that lowers it. Each species has the spin that is lowest in ωB97M-V, which is the main method. ωB97M(2) is a double hybrid.", "CCSD(T)": "On restricted Hartree–Fock orbitals, in x2c-TZVPPall, plus MP2's change on going to x2c-QZVPPall with added diffuse functions. Hf to Hg instead have cc-pwCVTZ-PP and cc-pwCVQZ-PP, with core potentials. The valence is correlated, with any shells just under it, and the rest is frozen. It isn't extrapolated to a complete basis.", "thermal_terms": "An ideal gas at 1 bar, of rigid rotors with PBE0-D3(BJ)'s unscaled harmonic vibrations. The entropy of modes under about 100 cm⁻¹ is damped by Grimme's formula. Only one conformer counts, so entropies and free energies of floppy molecules are rough. All the methods share these terms, and the spin–orbit shift.", "charges_and_bond_orders": "Intrinsic charges and spin populations come from the DFT code's own form of intrinsic atomic orbitals, and bond orders are Wiberg–Mayer indices in similar orbitals.", "spin_orbit_coupling": "Only degenerate radicals' first-order lowering is counted, from their PBE0 orbitals, or for a free atom from the DFT code's built-in PBE atom."}, "check_against_measurements": "This reaction counts as unchecked, as the check had too few cases like it. On 30 measured exchange enthalpies (nearly all the mean, per ligand, of replacing all of a centre's halides, methyls or hydrides with HF or water), ωB97M-V is off by a mean of 5 kJ/mol (11%), and passes the marks that were set beforehand.", "check_of_the_search": "Of 139 random reactions that were searched again, with 2.5 times the effort and other random starts, 0 of 263 species and 2 of 32 saddles came out over 4 kJ/mol lower. The largest fall in a barrier was 41 kJ/mol (13%). The reaction enthalpies moved by a mean of 0.1 kJ/mol (0.04%). That leaves out 1 whose repeat hadn't ended.", "products_less_reactants": {"enthalpy_at_298_K_kJ_per_mol": {"ωB97M-V": 1.9, "PBE0-D3(BJ)": -1.6, "r²SCAN-D4": -1.6, "ωB97M(2)": 0.8, "CCSD(T)": 2.6}, "agreement": "The 5 values leave its sign open, as at least one is within 4 kJ/mol of zero. They span 4 kJ/mol.", "its_parts_kJ_per_mol": {"ωB97M-V electronic energy": -0.1, "spin–orbit shift": 0.0, "PBE0-D3(BJ) zero-point energy": 6.7, "heating to 298 K": -4.6}, "PBE0-D3(BJ)_entropy_at_298_K_J_per_mol_K": 43, "ωB97M-V_Gibbs_energy_at_1_bar_kJ_per_mol": {"298 K": -11, "500 K": -22, "700 K": -33}, "D3(BJ)_dispersion's_part_of_PBE0's_value_kJ_per_mol": 13.1}, "barrier": {"path": "One step, in the reactant's spin, in which one molecule of the co-reactant binds to the centre, and passes a hydrogen to the leaving ligand's donor atom. No other mechanism was searched, and one may be faster. Any complex of the two reactants isn't calculated here. Where a Lewis acid meets a base such as NH3 or H2O, the barrier from their complex can be higher by 100 kJ/mol or more.", "search": "It's the lowest found in 48 tries with the learned potential OrbMol-v2, refined in PBE0-D3(BJ). Only the potential's own saddle, which lies close by, was followed downhill to both sides.", "check_against_measurements": "This kind of step is unchecked, as the check had no such case. A check on 9 measured activation energies (of β-hydride elimination from alkyls of B, Al and Ga, and of the decay of SiH4, Si2H6 and GeH4) missed its marks, as only 5 gave a saddle in PBE0. With ωB97M-V added for such saddles, 9 of the same cases give one, and ωB97M-V is off by a mean of 10 kJ/mol (6.3%), and most on Si2H6, whose saddle lies under its products. Its changes between like molecules are 83% off, and too few are clear for a verdict.", "from_the_separate_reactants_to_the_saddle_without_tunnelling": {"enthalpy_at_298_K_kJ_per_mol": {"ωB97M-V": 92.2, "PBE0-D3(BJ)": 88.8, "r²SCAN-D4": 84.4, "ωB97M(2)": 97.6}, "agreement": "The 4 values agree on its sign. They span 13 kJ/mol, or 14% of ωB97M-V's.", "no_value": {"CCSD(T)": "A run failed, or lacked memory."}, "its_parts_kJ_per_mol": {"ωB97M-V electronic energy": 98.7, "spin–orbit shift": 0.0, "PBE0-D3(BJ) zero-point energy": 0.0, "heating to 298 K": -6.6}, "PBE0-D3(BJ)_entropy_at_298_K_J_per_mol_K": -156, "ωB97M-V_Gibbs_energy_at_1_bar_kJ_per_mol": {"298 K": 139, "500 K": 170, "700 K": 202}, "D3(BJ)_dispersion's_part_of_PBE0's_value_kJ_per_mol": -14.2}, "saddle_in_PBE0-D3(BJ)": {"imaginary_wavenumber_cm⁻¹": 1209, "breaking": [{"bond": "O–H", "length_Å": 1.225, "order": 0.39}, {"bond": "B–O", "length_Å": 1.57, "order": 0.66}], "forming": [{"bond": "O–H", "length_Å": 1.198, "order": 0.41}, {"bond": "B–O", "length_Å": 1.623, "order": 0.6}], "moving_hydrogen's_intrinsic_charge_e": 0.4, "centre's_intrinsic_charge_e": 0.64, "atoms_Å": "B 0.000 0.000 0.000; C 2.299 -2.297 -0.329; C 1.031 -2.032 -1.131; C 0.355 -3.350 -1.480; C 1.363 -1.272 -2.408; O 0.092 -1.346 -0.311; H 2.803 -1.361 -0.091; H 2.987 -2.925 -0.898; H 2.053 -2.810 0.602; H 1.015 -3.979 -2.079; H -0.559 -3.165 -2.047; H 0.091 -3.889 -0.569; H 0.455 -1.025 -2.958; H 2.000 -1.891 -3.043; H 1.898 -0.347 -2.193; C -2.915 -0.714 0.190; C -2.061 -0.367 1.402; C -1.668 -1.626 2.164; C -2.825 0.573 2.322; O -0.900 0.364 1.012; H -2.371 -1.367 -0.491; H -3.829 -1.223 0.504; H -3.204 0.193 -0.346; H -1.102 -2.300 1.524; H -1.053 -1.366 3.028; H -2.559 -2.143 2.525; H -3.735 0.098 2.693; H -2.205 0.848 3.178; H -3.101 1.485 1.791; C 1.126 2.626 1.681; C 1.926 1.382 1.327; C 1.916 0.379 2.467; C 3.351 1.752 0.951; O 1.369 0.753 0.156; H 1.569 3.123 2.545; H 0.096 2.362 1.914; H 1.133 3.334 0.848; H 2.394 0.815 3.345; H 0.895 0.103 2.723; H 2.464 -0.522 2.189; H 3.358 2.436 0.100; H 3.850 2.241 1.789; H 3.918 0.860 0.681; O -0.238 0.965 -1.283; H 0.787 1.328 -0.719; H -0.974 1.538 -1.059"}}, "rates": {"method": "Transition-state theory for this one path, with no tunnelling or recrossing, for a free precursor molecule in 100 Pa of the co-reactant. It's capped where the step or its reverse would outrun the collisions of hard spheres 5 Å across. Where the two bind by over about 90 kJ/mol, most of the precursor can be held as their complex, and reacts more slowly than this. It's the forward rate alone, in the high-pressure limit, so a small molecule at a reactor's pressure can be far slower, and a surface far faster. The rates aren't checked against measurements, and an error of 10 kJ/mol changes one 8-fold at 300 °C. The methods share their entropies, whose error can be tenfold too, and isn't in the spread.", "200 °C": {"log10_of_the_rate_per_s": {"ωB97M-V": -8.4, "PBE0-D3(BJ)": -8.0, "r²SCAN-D4": -7.5, "ωB97M(2)": -9.0}, "spread_across_methods_in_powers_of_ten": 1.5, "in_ωB97M-V": {"set_by": "the saddle", "ΔH_kJ_per_mol": 92, "log10_of_the_prefactor_of_exp(−ΔH/RT)_per_s": 1.8}}, "300 °C": {"log10_of_the_rate_per_s": {"ωB97M-V": -6.5, "PBE0-D3(BJ)": -6.2, "r²SCAN-D4": -5.8, "ωB97M(2)": -7.0}, "spread_across_methods_in_powers_of_ten": 1.2, "in_ωB97M-V": {"set_by": "the saddle", "ΔH_kJ_per_mol": 92, "log10_of_the_prefactor_of_exp(−ΔH/RT)_per_s": 1.9}}, "400 °C": {"log10_of_the_rate_per_s": {"ωB97M-V": -5.2, "PBE0-D3(BJ)": -4.9, "r²SCAN-D4": -4.6, "ωB97M(2)": -5.6}, "spread_across_methods_in_powers_of_ten": 1.0, "in_ωB97M-V": {"set_by": "the saddle", "ΔH_kJ_per_mol": 93, "log10_of_the_prefactor_of_exp(−ΔH/RT)_per_s": 2.0}}}, "species": [{"species": "B(OtBu)3", "name": "tris(tert-butoxy)borane", "formula": "C12H27BO3", "spin": "singlet", "starts_relaxed": {"by the learned potential": 48, "by DFT, until clearly higher": 1}, "in_PBE0-D3(BJ)": {"bonds_to_the_centre": [{"ligand": "OtBu", "count": 3, "distances_Å": {"B–O": 1.365}, "bond_order": 1.08, "relaxed_force_constant_N_per_m": 587, "ligand's_intrinsic_charge_e": -0.21}], "angles_degrees": {"O–B–O": [120]}, "centre's_charge_e": {"intrinsic": 0.64, "Bader": 2.38}, "dipole_moment_D": 0.0, "highest_filled_level_eV": -7.86, "orbital_gap_eV": 7.63, "zero_point_energy_kJ_per_mol": 1010.4, "entropy_at_298_K_J_per_mol_K": 583, "strongest_harmonic_infrared_bands_[cm⁻¹,km/mol]": [[1221, 542], [1387, 538], [1403, 502], [1421, 510], [3138, 151]], "atoms_Å": "B 0.000 0.000 0.000; C 1.931 -2.171 -1.028; C 0.700 -1.649 -1.754; C -0.065 -2.803 -2.381; C 1.075 -0.631 -2.819; O -0.218 -1.071 -0.818; H 2.489 -1.354 -0.574; H 2.585 -2.695 -1.729; H 1.636 -2.874 -0.247; H 0.552 -3.318 -3.119; H -0.965 -2.436 -2.876; H -0.362 -3.521 -1.615; H 0.176 -0.245 -3.302; H 1.699 -1.099 -3.583; H 1.625 0.202 -2.383; C -3.066 -0.025 -0.317; C -2.299 -0.126 0.993; C -2.209 -1.566 1.473; C -2.962 0.738 2.054; O -0.986 0.428 0.841; H -2.602 -0.639 -1.086; H -4.095 -0.360 -0.175; H -3.088 1.011 -0.659; H -1.736 -2.196 0.721; H -1.626 -1.619 2.394; H -3.208 -1.956 1.678; H -3.980 0.396 2.247; H -2.397 0.692 2.986; H -3.000 1.778 1.726; C 0.707 2.966 0.453; C 1.600 1.773 0.763; C 1.563 1.424 2.243; C 3.027 2.063 0.330; O 1.204 0.642 -0.023; H 1.068 3.851 0.981; H -0.319 2.771 0.759; H 0.722 3.177 -0.618; H 1.954 2.254 2.834; H 0.545 1.214 2.567; H 2.183 0.546 2.436; H 3.062 2.285 -0.738; H 3.429 2.919 0.875; H 3.665 1.199 0.523"}}, {"species": "H2O", "name": "water", "formula": "H2O", "smiles": "O", "spin": "singlet"}, {"species": "B(OH)(OtBu)2", "name": "bis(tert-butoxy)(hydroxy)borane", "formula": "C8H19BO3", "spin": "singlet", "starts_relaxed": {"by the learned potential": 40, "by DFT, until clearly higher": 1}, "in_PBE0-D3(BJ)": {"bonds_to_the_centre": [{"ligand": "OH", "count": 1, "distances_Å": {"B–O": 1.375}, "bond_order": 1.07, "relaxed_force_constant_N_per_m": 582, "ligand's_intrinsic_charge_e": -0.24}, {"ligand": "OtBu", "count": 2, "distances_Å": {"B–O": 1.365}, "bond_order": 1.09, "relaxed_force_constant_N_per_m": 594, "ligand's_intrinsic_charge_e": -0.22}], "angles_degrees": {"O–B–O": [117, 122]}, "centre's_charge_e": {"intrinsic": 0.67, "Bader": 2.38}, "dipole_moment_D": 0.43, "highest_filled_level_eV": -7.96, "orbital_gap_eV": 7.72, "zero_point_energy_kJ_per_mol": 717.6, "entropy_at_298_K_J_per_mol_K": 491, "strongest_harmonic_infrared_bands_[cm⁻¹,km/mol]": [[1220, 284], [1389, 370], [1398, 298], [1456, 548], [3138, 126]], "atoms_Å": "B 0.000 0.000 0.000; O -0.116 -1.366 0.100; H -0.096 -1.633 1.020; C -0.978 2.815 0.766; C 0.249 2.112 1.326; C 1.522 2.595 0.646; C 0.341 2.332 2.826; O 0.117 0.692 1.171; H -0.918 3.887 0.963; H -1.055 2.664 -0.310; H -1.881 2.430 1.242; H 2.385 2.054 1.037; H 1.669 3.659 0.839; H 1.469 2.441 -0.431; H -0.558 1.958 3.319; H 1.203 1.803 3.234; H 0.445 3.394 3.052; C -1.449 -0.705 -2.614; C -0.118 0.020 -2.497; C -0.063 1.180 -3.477; C 1.051 -0.924 -2.733; O -0.002 0.632 -1.203; H -2.271 -0.017 -2.408; H -1.576 -1.095 -3.625; H -1.503 -1.537 -1.913; H -0.883 1.875 -3.288; H 0.879 1.721 -3.372; H -0.143 0.819 -4.503; H 1.012 -1.321 -3.749; H 1.996 -0.390 -2.612; H 1.026 -1.758 -2.033"}}, {"species": "tBuOH", "name": "tert-butanol", "formula": "C4H10O", "smiles": "CC(C)(C)O", "spin": "singlet"}], "run_times": ["search over shapes, conformers and spins, with the learned potential OrbMol-v2, 4 runs (3 to 43 atoms): 13 to 226 s each on 4 vCPUs (AMD EPYC).", "PBE0-D3(BJ) relaxations and vibrations, in the DFT code, 2 runs (31 to 43 atoms): 131 to 307 s each on 16 vCPUs (AMD EPYC).", "single points in four functionals, with PBE0's charges and bond orders, in the DFT code, 3 runs (31 to 46 atoms): 106 to 446 s each on 16 vCPUs (AMD EPYC).", "PBE0-D3(BJ) relaxations and vibrations, in the DFT code, 2 runs (3 to 15 atoms): 7 to 30 s each on 4 vCPUs (AMD EPYC).", "single points in four functionals, with PBE0's charges and bond orders, in the DFT code, 2 runs (3 to 15 atoms): 13 to 38 s each on 4 vCPUs (AMD EPYC).", "CCSD(T) in a triple-zeta basis, and MP2 in a quadruple-zeta one, in the DFT code, 2 runs (31 to 43 atoms): 46 to 114 s each on one H200.", "CCSD(T) in a triple-zeta basis, and MP2 in a quadruple-zeta one, in the DFT code (3 atoms): 3 s on 4 vCPUs (AMD EPYC).", "CCSD(T) in a triple-zeta basis, and MP2 in a quadruple-zeta one, in the DFT code (15 atoms): 28 s on 16 vCPUs (AMD EPYC).", "search for the saddle point, with the learned potential OrbMol-v2 (46 atoms): 1,970 s on 4 vCPUs (AMD EPYC).", "PBE0-D3(BJ) saddle search and vibrations, in the DFT code (46 atoms): 485 s on 16 vCPUs (Intel Xeon).", "CCSD(T), not tried on CPUs once it had given no value on a GPU: 2 s on 4 vCPUs (AMD EPYC)."]}